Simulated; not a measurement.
{"material": "amorphous As₄₉Te₄₀Se₁₁", "nominal_atomic_percent": {"As": 49.0, "Se": 11.0, "Te": 40.0}, "how_its_cells_were_made": "A learned potential (a NEP) cooled 6 melts of about 100 atoms (starting temperature 1200 K) at 0.7 K/ps, under 0.3 GPa, and another, PET-MAD, annealed them. VASP, in r²SCAN+rVV10 without spin, then relaxed each glass's atoms and volume at 0 K. The melts were cooled under a load, which was chosen to bring six trial glasses near their measured densities. So fast a quench leaves more disorder than a real glass has, and the composition may really crystallise or unmix.", "cell": "Number 6 of 6. One cell's values scatter about the glass's.", "atoms_in_the_cell": {"As": 50, "Se": 11, "Te": 41}, "structure": {"method": "A learned potential's quench, last relaxed in r²SCAN+rVV10 by our DFT code.", "cubic_cell_side_angstrom": 14.658, "positions_angstrom": {"As": [[9.16, 4.89, 3.16], [3.54, 11.22, 11.56], [3.39, 4.35, 0.01], [6.36, 8.22, 6.15], [14.02, 4.46, 0.68], [4.9, 9.21, 2.39], [8.0, 12.23, 13.07], [13.98, 14.12, 12.83], [14.58, 7.55, 5.71], [12.16, 8.07, 5.48], [10.43, 5.44, 14.31], [9.81, 12.04, 1.44], [6.13, 13.89, 13.37], [12.2, 3.05, 3.2], [10.1, 9.16, 13.26], [0.65, 5.52, 13.51], [5.68, 0.07, 11.04], [0.12, 12.5, 11.07], [12.32, 8.72, 7.92], [0.23, 1.32, 4.96], [1.34, 13.47, 6.98], [10.71, 9.72, 0.95], [10.47, 1.32, 11.34], [9.92, 0.74, 8.96], [2.77, 1.32, 1.58], [4.15, 8.77, 11.49], [1.06, 3.15, 1.98], [1.29, 10.88, 12.64], [3.65, 13.32, 7.95], [7.67, 3.71, 11.46], [3.8, 0.86, 4.65], [12.44, 12.32, 8.32], [6.91, 14.53, 6.31], [14.4, 7.85, 13.81], [10.03, 3.17, 8.42], [4.52, 11.9, 5.13], [4.0, 8.51, 8.93], [6.83, 9.69, 0.84], [14.19, 10.33, 2.51], [1.78, 14.04, 4.61], [10.92, 1.91, 1.33], [7.26, 7.95, 9.78], [6.12, 9.55, 8.24], [2.73, 0.32, 14.0], [5.66, 13.9, 4.21], [14.07, 1.48, 2.65], [14.28, 5.15, 5.03], [9.36, 6.3, 7.11], [12.91, 14.53, 5.37], [10.8, 7.08, 9.0]], "Se": [[6.54, 9.25, 11.69], [11.22, 5.8, 5.67], [9.46, 8.92, 9.78], [11.36, 1.72, 5.02], [10.82, 3.64, 10.65], [14.35, 7.49, 8.17], [9.91, 13.31, 14.04], [8.79, 8.39, 6.14], [8.33, 8.6, 2.43], [8.36, 1.67, 12.53], [7.39, 11.9, 1.64]], "Te": [[3.09, 14.43, 10.35], [5.73, 3.89, 5.12], [4.55, 11.86, 13.88], [0.96, 10.89, 6.49], [4.2, 1.14, 7.2], [8.75, 3.49, 0.96], [2.57, 6.29, 1.66], [12.72, 13.42, 3.01], [6.64, 10.4, 4.64], [13.59, 4.04, 7.35], [9.33, 13.47, 5.44], [0.8, 13.45, 0.26], [2.24, 10.48, 8.89], [8.47, 7.06, 13.51], [14.12, 4.8, 11.25], [7.01, 6.45, 3.08], [1.98, 4.84, 10.11], [12.6, 2.61, 14.09], [12.5, 0.25, 8.84], [11.08, 6.35, 2.06], [7.42, 2.98, 8.95], [5.16, 5.1, 7.67], [14.3, 7.78, 2.59], [5.06, 3.4, 11.61], [4.93, 2.77, 1.49], [7.89, 2.18, 5.36], [1.23, 2.93, 8.26], [12.94, 10.87, 0.13], [0.76, 8.6, 11.46], [12.15, 10.88, 4.09], [3.44, 8.49, 0.18], [0.94, 1.55, 12.45], [12.41, 11.35, 10.82], [3.36, 11.3, 2.83], [9.02, 12.67, 10.72], [4.88, 5.76, 13.11], [2.14, 4.6, 4.68], [9.98, 11.66, 7.4], [12.0, 7.34, 12.75], [6.5, 12.69, 9.6], [3.18, 6.6, 6.36]]}}, "density": {"method": "The volume that VASP's r²SCAN+rVV10 gave after the learned potential's quench.", "known_error": "It was about 4% under the measured density in 32 chalcogenide glasses and films.", "g_per_cm3": 5.19}, "thermal_conductivity": {"method": "Calculated by the harmonic theory of Allen and Feldman, in r²SCAN+rVV10 without spin, by our plane-wave PAW DFT code. That relaxed the cell's atoms again at its volume, to 0.003 eV/Å, and found its force constants by perturbation theory, at 300 eV and Γ. They were interpolated to 4×4×4 wavevectors, with the long-ranged forces of the Born charges. A mode's diffusivity sums its couplings to the others by the heat flux, and we gave that sum's delta function a Gaussian's standard deviation of 0.33 meV, which is four spacings of the lower half of the modes. The modes have Bose–Einstein statistics, and the structure is frozen at every temperature. Anharmonicity, the long free paths of sound waves, any electrons' heat and a film's interfaces are left out.", "known_error": "It usually reads low, and it failed its check on changes. For about 35 chalcogenide glasses and films at room temperature, it gave a median of about 0.75 of the measured value, and 0.6 to 1.15 for eight in ten. Most bulk selenides read about 0.7, as did Ge₂Sb₂Te₅, the best-measured film, while one laboratory's films and two Te-rich glasses mostly read high. It followed the changes among bulk Ge–Ga–Se glasses, but among like tellurides it did worse than assuming none. Other temperatures are unchecked, and many such glasses soften or crystallise below 600 K.", "at_300_k_w_per_m_k": 0.131, "along_x_y_and_z_at_300_k_w_per_m_k": [0.138, 0.132, 0.122], "by_temperature_w_per_m_k": {"100 K": 0.122, "150 K": 0.127, "200 K": 0.129, "250 K": 0.13, "300 K": 0.131, "400 K": 0.131, "500 K": 0.132, "600 K": 0.132}}, "dielectric_response": {"method": "Perturbation theory in r²SCAN+rVV10 by our DFT code, on one shifted k-point, with the ions' part from the harmonic modes at Γ. One soft mode can dominate that part in a cell.", "known_error": "These weren't checked against measurements, and defect levels in a quenched cell's gap can inflate them. In 99 chalcogenide cells the electronic constant was a median 6% above that of a method in VASP, and the static one 9%. In this cell, the program warned that the k-points may be too few for this response.", "electronic_dielectric_constant": 13.9, "static_dielectric_constant": 18.5, "mean_born_charges_e": {"As": 0.76, "Se": -1.63, "Te": -0.49}}, "run_times": ["r²SCAN+rVV10 relaxation, perturbation theory with a field and Allen–Feldman sums in our DFT code (102 atoms): 1,349 s on 16 vCPUs (AMD EPYC)."]}